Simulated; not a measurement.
{"material": "amorphous Hf₅₉Nb₂₉Y₁₂ oxide", "nominal_atomic_percent": {"Hf": 19.12, "Nb": 9.4, "O": 67.59, "Y": 3.89}, "how_its_cells_were_made": "The learned potential PET-MAD-S 1.6 cooled 6 melts of about 100 atoms (starting temperature 4300 to 4500 K) at 95 to 99 K/ps, with its pressure corrected to DFT's, to 45% of their starting temperature, and then to 300 K in a few ps. VASP, in r²SCAN+rVV10 without spin, then relaxed each glass's atoms and volume at 0 K. Springs kept the hot anions from pairing. So fast a quench leaves more disorder than a real glass has, and the composition may really crystallise or unmix.", "cell": "Number 4 of 6. One cell's values scatter about the glass's.", "atoms_in_the_cell": {"Hf": 19, "Nb": 10, "O": 69, "Y": 4}, "structure": {"method": "A learned potential's quench, last relaxed in r²SCAN+rVV10 by our DFT code.", "cubic_cell_side_angstrom": 10.891, "positions_angstrom": {"Hf": [[3.28, 7.77, 8.07], [8.57, 7.59, 0.37], [2.68, 10.68, 9.82], [2.23, 1.51, 6.93], [9.6, 4.13, 0.29], [0.91, 7.26, 10.35], [8.29, 8.75, 8.3], [6.71, 6.49, 2.59], [0.5, 9.4, 7.81], [9.11, 2.01, 2.77], [4.59, 8.03, 0.63], [9.93, 10.77, 5.24], [6.22, 2.5, 1.57], [10.14, 5.3, 3.24], [4.84, 1.35, 4.67], [1.12, 4.38, 8.68], [5.42, 10.07, 6.98], [7.05, 3.94, 4.62], [2.64, 6.11, 2.55]], "Nb": [[8.38, 5.33, 7.99], [3.45, 10.75, 2.09], [10.06, 3.26, 5.97], [1.55, 2.76, 3.55], [3.91, 2.73, 10.21], [4.55, 4.36, 6.9], [4.59, 6.87, 5.14], [10.55, 1.03, 10.25], [7.77, 7.53, 5.4], [6.95, 0.03, 10.39]], "O": [[4.12, 0.74, 6.52], [10.84, 2.89, 9.96], [6.72, 8.35, 6.9], [8.97, 5.73, 1.43], [10.51, 8.05, 0.8], [3.58, 10.78, 4.08], [6.32, 5.81, 5.21], [7.25, 0.52, 1.38], [0.88, 10.57, 0.07], [4.68, 6.67, 2.28], [9.55, 9.83, 7.08], [3.2, 1.54, 8.78], [6.14, 7.91, 4.15], [2.83, 3.83, 7.29], [10.75, 1.83, 4.27], [2.45, 3.81, 10.16], [4.2, 8.55, 6.17], [3.33, 9.55, 0.42], [3.06, 7.36, 4.14], [5.84, 1.61, 10.45], [10.6, 3.63, 2.08], [6.98, 2.09, 3.6], [5.05, 3.84, 0.49], [7.9, 8.27, 2.1], [10.14, 1.1, 1.22], [5.83, 9.54, 10.68], [8.84, 6.98, 6.88], [0.09, 9.44, 4.22], [1.68, 8.24, 6.77], [1.08, 10.88, 6.16], [4.33, 6.27, 7.09], [0.0, 5.46, 10.24], [1.87, 8.76, 9.31], [10.3, 8.14, 8.95], [2.52, 6.99, 0.74], [4.5, 7.14, 9.69], [2.7, 2.29, 4.98], [8.16, 3.0, 1.19], [3.33, 1.16, 0.39], [4.71, 1.53, 2.59], [6.13, 10.8, 5.17], [10.21, 4.67, 7.65], [8.83, 0.85, 9.73], [9.03, 0.11, 3.39], [0.74, 6.47, 2.92], [0.95, 0.39, 8.64], [0.37, 4.3, 4.73], [8.19, 4.43, 9.69], [6.88, 10.43, 8.36], [0.65, 2.75, 7.15], [4.85, 3.71, 8.75], [8.48, 6.31, 4.01], [6.53, 5.15, 7.71], [1.86, 1.32, 2.51], [8.35, 9.33, 10.29], [8.31, 4.2, 6.31], [8.42, 9.12, 4.88], [3.98, 9.73, 8.45], [8.96, 3.65, 4.05], [2.05, 9.55, 2.53], [5.51, 3.09, 5.75], [4.98, 9.57, 2.22], [7.91, 6.91, 9.27], [9.19, 1.65, 6.18], [6.48, 4.49, 2.75], [3.93, 5.1, 5.01], [1.91, 6.23, 8.69], [2.46, 4.14, 2.64], [6.53, 6.81, 0.61]], "Y": [[10.85, 9.89, 2.06], [6.98, 10.0, 3.19], [2.16, 9.28, 4.79], [5.93, 5.4, 9.87]]}}, "density": {"method": "The volume that VASP's r²SCAN+rVV10 gave after the learned potential's quench.", "known_error": "It was 4% from the measured density (root mean square) in 45 oxide glasses and dense films.", "g_per_cm3": 7.43}, "thermal_conductivity": {"method": "Calculated by the harmonic theory of Allen and Feldman, in r²SCAN+rVV10 without spin, by our plane-wave PAW DFT code. That relaxed the cell's atoms again at its volume, to 0.003 eV/Å, and found its force constants by perturbation theory, at 500 eV and Γ. They were interpolated to 4×4×4 wavevectors, with the long-ranged forces of the Born charges. A mode's diffusivity sums its couplings to the others by the heat flux, and we gave that sum's delta function a Gaussian's standard deviation of 1.1 meV, which is four spacings of the lower half of the modes. The modes have Bose–Einstein statistics, and the structure is frozen at every temperature. Anharmonicity, the long free paths of sound waves, any electrons' heat and a film's interfaces are left out.", "known_error": "It usually reads low, and it failed its check on films. For about 55 bulk oxide glasses at room temperature, it gave a median 0.8 of the measured value, and 0.65 to 1.1 for eight in ten. About a quarter of those were measured as diffusivities, which we multiplied by our own heat capacities. For 19 oxide and nitride films the median was 0.8 too, but that range was 0.5 to 1.6, and it predicted the changes between one laboratory's films no better than assuming none. In–Zn and In–Ga–Zn oxides read 0.45 to 0.75, and no oxide of Hf or Zr could be checked. Other temperatures are nearly unchecked, and the cold values can be much lower still, as Si₃N₄'s was at 100 K.", "at_300_k_w_per_m_k": 0.851, "along_x_y_and_z_at_300_k_w_per_m_k": [0.868, 0.78, 0.906], "by_temperature_w_per_m_k": {"100 K": 0.412, "150 K": 0.576, "200 K": 0.698, "250 K": 0.787, "300 K": 0.851, "400 K": 0.932, "500 K": 0.977, "600 K": 1.0}}, "dielectric_response": {"method": "Perturbation theory in r²SCAN+rVV10 by our DFT code, on a shifted 2×2×2 mesh, with the ions' part from the harmonic modes at Γ. One soft mode can dominate that part in a cell.", "known_error": "These weren't themselves checked against measurements. In 356 oxide cells both constants were a median 2% above those of a method in VASP, whose static constant erred by about 25% against measured oxides. That one was 1.6 to 1.8 times too high for five of nine films with much La or Zr, and only 0.4 to 0.6 of the four highest measured constants, those of Nb₂O₅, SrTa₂O₆, LaLuO₃ and a bismuth borate.", "electronic_dielectric_constant": 4.53, "static_dielectric_constant": 21.9, "mean_born_charges_e": {"Hf": 5.15, "Nb": 5.87, "O": -2.5, "Y": 4.02}}, "run_times": ["r²SCAN+rVV10 relaxation, perturbation theory with a field and Allen–Feldman sums in our DFT code (102 atoms): 1,003 s on 16 vCPUs (AMD EPYC)."]}